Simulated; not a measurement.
{"property": "capture of carriers at a defect's level", "host": "crystalline InGaZnO₄, with Ga and Zn ordered in rows", "formula": "InGaZnO4", "space_group": "P2/m", "defect": "Si on a site of Ga next to a vacancy of In", "symbol": "Si_Ga–v_In", "level": "(+1/0)", "lies_on": "site 2 of In's 2 kinds (6 O at a mean 2.19 Å in the crystal)", "method": "Every value is calculated by DFT, and not measured, in our plane-wave PAW DFT code. Each is under its method's name: the screened hybrid HSE06; DD-r²SCAN, which is r²SCAN with a share of 1/ε∞ = 0.247 of unscreened exact exchange; the middle-range hybrid HISS; or plain r²SCAN, whose gap is too narrow. The cell has 168 sites, on r²SCAN's lattice, with one mean-value k-point and smooth cutoffs centred on 510 eV (HSE06 and HISS) and 540 eV (DD-r²SCAN and r²SCAN). Each charge's start came from a search of many sites, shapes and spins in r²SCAN and HSE06, on an earlier build. HSE06 relaxed those starts. To find two states that a downhill path joins, one charge's structure is then given the other charge and relaxed. Each method relaxed both states at those spins, and followed each along the line through the minima, with closed shells kept unpolarised. Lower electronic states were searched for at both minima's structures, and not at the other points. The points take a looser SCF tolerance than the default, which moved a test's energy by under 0.2 meV. Where the carrier leaves its orbital on the defect, the difference of the two curves is extended as a straight line. Levels have Kumagai and Oba's correction (Phys. Rev. B 89, 195205), and count from that method's own band edges. The ions beyond the cell are added, as a second vibration that a point charge displaces, to the relaxation energies, Huang–Rhys factors, light, barriers and cross-sections. Cross-sections follow Alkauskas, Yan and Van de Walle (Phys. Rev. B 90, 075202), on each method's anharmonic curves. All take HSE06's electron–phonon coupling with the bands within 26 meV of the edge, uncorrected for the cell's charge, and a point charge's Sommerfeld factor at HSE06's harmonic mean mass. That analysis is by our own code. There is no spin–orbit coupling, dispersion term, vibrational entropy or narrowing of the gap by vibrations.", "lab_check": {"result": "This kind missed most of the marks that were set before it was compared with measurements. Only its levels passed. The figures are HSE06's, mostly for Si, Ge and GaN, and no gate oxide or silicon nitride was checked.", "levels": "Passed in HSE06 and DD-r²SCAN, and missed in the other two. 55 of 57 were found, and missed by 0.13 eV on average (10% of the gap), and by up to 0.67. DD-r²SCAN's missed by 0.13, HISS's by 0.18 and r²SCAN's by 0.28. Differences within a host missed by 0.14 eV, which is 90% of their mean size, though those over 0.2 eV had the right sign in 93% of pairs. The only three in oxides (Ga₂O₃ and ZnO) were all about 0.4 eV too shallow (34 to 71% of their depth). HSE06's gaps of GaN and AlN are 8% too narrow, and the other hybrids' 5 to 16% too wide. Oxides' gaps may be further off.", "relaxation_energies": "Missed. 20 were too large by 0.17 eV on average (53% of the measured mean), as an offset and not a factor, and the other hybrids' were larger still. In GaN about 0.07 eV of that comes from how the measured ones are defined. Changes within a host were good to 28%, and those over 0.1 eV had the right sign in 96% of pairs. Ten phonon energies were 37% too low, largely as they leave out the ions beyond the cell.", "light": "Missed. All 16 energies were too low, by 0.45 eV on average (17%; DD-r²SCAN's missed by 12% and HISS's by 11%) and by up to 1.3 in ZnO, though changes over 0.2 eV within a host all had the right sign. Ten widths in GaN were within 11% on average, but their order was unreliable.", "cross_sections": "Missed badly. 30 of 44 got a value. The 16 that release under three times their relaxation energy were off by a median factor of 10, and by up to 10⁵. The other 14 were off by a median factor of about 6,000, and by up to 10¹⁰ or more, nearly all too low, as were all 7 at attractive centres.", "barriers": "Missed. The cross-sections' own had a value for only 11, which missed by 0.02 eV on average, or as much as their size. Of the 16 classical barriers on the curves, 8 were under 0.1 eV, and the rest were 0.12 to 2.3 eV. So a high barrier or a small cross-section here doesn't show that the real capture is slow."}, "known_error": "A random sample, of 69 levels of 25 defects, was repeated in HSE06 in a cell about twice as large, at one k-point. In gaps over 2 eV the levels moved by 0.3% of the gap on average, the relaxation energies by 1.5% of their mean and the barriers by 5% of theirs. In narrower gaps those were 1.3%, 7% and 27%, the last mostly in a few cases. Cross-sections typically moved under twofold, but at worst by over 10⁵ (in Ge). By the later, fuller set of those repeats, about one in nine distances between the minima, and one in seven Huang–Rhys factors, moved by 10% or more. Searching 26 crossings in all coordinates changed their barriers by about 20% of their mean, and lowered 5 by over 0.1 eV. In a small cell, VASP's HSE06 repeated 172 sums of the two relaxation energies to 0.3% of their mean in the wider gaps, and to 0.5% in the narrower. In one more it ended in another electronic state, and was 55% higher. A barrier that rests on an extended curve is rough. Searching 61 defects again, with three times the random moves, found a lower state at 7 of their 183 stable charges (4%).", "definitions": "Q is the mass-weighted distance along the straight line from the higher charge's minimum (x = 0) to the lower's (x = 1). A charge's relaxation energy is its energy at the other's structure above its own minimum. Its phonon energy is from the cell's curvature along Q about that minimum, and its Huang–Rhys factor counts the phonons in its relaxation. A barrier on the curves is the least classical energy at which the two states meet, with the carrier at its band's edge. Tunnelling or a crossing off the line can make a real activation energy far lower, and a repulsive centre's field adds to it. Marcus's is (released − λ)²/4λ, for the mean relaxation energy λ, where the two are within twofold. A capture is inverted if it releases more than the final charge's relaxation energy. Light's energies are vertical ones, between the level and that band's edge. They're given where they lie in the gap and both charges keep the carrier on the defect, and don't show that it glows. A width is at half height, for a Gaussian. It takes one vibration along the line for all those in the cell, and so is narrower than they would give wherever soft and stiff ones both take part. A cross-section is for direct capture by many phonons alone, into one final structure, and is the coefficient over √(3kT/m), with the density-of-states mass. It leaves out capture through excited or hydrogen-like states, other vibrations, Auger capture and light, so a real one can be far larger. The carrier is taken to be in its band, though many oxides trap holes by themselves. A host's atom between the sites, with an empty site beside it, has sometimes just swung aside by about 1 Å, with its bonds whole. A small v is a vacancy.", "notes_with_values_in_HSE06_unless_they_name_another_method": ["Some of these results are doubtful; see the notes after them."], "band_gap_eV": {"HSE06": 3.02, "DD-r²SCAN": 4.08, "HISS": 4.04, "r²SCAN": 1.79}, "level_above_valence_band_eV": {"HSE06": 0.05, "DD-r²SCAN": 0.53, "HISS": 0.38}, "distance_between_the_minima_u½Å": {"HSE06": 2.12, "DD-r²SCAN": 3.02, "HISS": 3.52}, "longest_move_of_an_atom_Å": {"HSE06": 0.12, "DD-r²SCAN": 0.2, "HISS": 0.21}, "part_of_each_relaxation_energy_from_ions_beyond_the_cell_eV": 0.26, "states": [{"charge": 1, "net_spin_μB": 1, "structure_in_HSE06": "One Si lies 0.33 Å from a 5-fold site of Ga, with 4 O at 1.63 to 1.68 Å. A 6-fold site of In is empty, 3.36 Å from the Si.", "relaxation_is_a_rough_one_from_an_extended_curve_in": "HSE06, DD-r²SCAN and HISS", "relaxation_energy_eV": {"HSE06": 0.55, "DD-r²SCAN": 0.78, "HISS": 0.96}, "phonon_energy_meV": {"HSE06": 23, "DD-r²SCAN": 21, "HISS": 21}, "Huang_Rhys_factor": {"HSE06": 16.0, "DD-r²SCAN": 28.0, "HISS": 36.0}}, {"charge": 0, "net_spin_μB": 2, "structure_in_HSE06": "One Si lies 0.33 Å from a 5-fold site of Ga, with 4 O at 1.63 to 1.68 Å. A 6-fold site of In is empty, 3.35 Å from the Si.", "relaxation_energy_eV": {"HSE06": 0.7, "DD-r²SCAN": 1.01, "HISS": 1.23}, "phonon_energy_meV": {"HSE06": 29, "DD-r²SCAN": 28, "HISS": 27}, "Huang_Rhys_factor": {"HSE06": 19.0, "DD-r²SCAN": 31.0, "HISS": 39.0}}], "electron_capture": {"reaction": "Si_Ga–v_In(+1) + e⁻ → Si_Ga–v_In(0)", "centre": "attractive", "energy_released_eV": {"HSE06": 2.97, "DD-r²SCAN": 3.55, "HISS": 3.66}, "barrier_rests_on_an_extended_curve_in": "HSE06, DD-r²SCAN and HISS", "Marcus's_barrier_eV": {"HSE06": 2.22, "DD-r²SCAN": 1.99, "HISS": 1.5}, "emitted_light_eV": {"HSE06": 2.27, "DD-r²SCAN": 2.55, "HISS": 2.43}, "its_width_at_0_K_eV": {"HSE06": 0.43, "DD-r²SCAN": 0.47, "HISS": 0.5}, "doubts_on_the_cross_section": "In HSE06 the capture releases over three times its relaxation energy, where one vibration gives far too little, and other routes usually take over. The coupling along the line is very weak, as it is where symmetry forbids it, so other vibrations, or a band just past the edge, may carry the capture. An attractive centre often captures much faster through its hydrogen-like states.", "direct_multiphonon_cross_section_at_300_K_cm²": {"HSE06": "under 1e-24", "DD-r²SCAN": "under 1e-24", "HISS": "under 1e-24"}, "in_HSE06": {"coupling_eV_per_u½Å": 0.0033, "coupling_taken_at": "Si_Ga–v_In(+1)", "Sommerfeld_factor_at_300_K": 6.9}}, "hole_capture": {"reaction": "Si_Ga–v_In(0) + h⁺ → Si_Ga–v_In(+1)", "centre": "neutral", "energy_released_eV": {"HSE06": 0.05, "DD-r²SCAN": 0.53, "HISS": 0.38}, "barrier_rests_on_an_extended_curve_in": "HSE06, DD-r²SCAN and HISS", "barrier_on_the_curves_eV": {"DD-r²SCAN": 0.02}, "Marcus's_barrier_eV": {"HSE06": 0.13, "DD-r²SCAN": 0.04, "HISS": 0.12}, "absorbed_light_that_frees_the_carrier_eV": {"HSE06": 0.74, "DD-r²SCAN": 1.54, "HISS": 1.61}, "direct_multiphonon_cross_section_at_300_K_cm²": {"HSE06": 1e-16, "DD-r²SCAN": 1.1e-14, "HISS": 7e-16}, "its_range_among_the_hybrids_in_decades": 2.0, "in_HSE06": {"coupling_eV_per_u½Å": 0.026, "coupling_taken_at": "Si_Ga–v_In(+1)", "Sommerfeld_factor_at_300_K": 1.0, "coefficient_at_300_K_cm³_per_s": 8.4e-10, "cross_section_cm²": {"150 K": 1.5e-17, "450 K": 2.5e-16}, "its_activation_energy_near_300_K_eV": 0.06}}, "agreement_between_methods": {"the_level_lies": {"in the gap's lower half": "HSE06, DD-r²SCAN and HISS"}, "the_lower_barrier_on_the_curves_is": {"the hole's": "HSE06, DD-r²SCAN and HISS"}, "the_electron's_capture_is": {"inverted": "HSE06, DD-r²SCAN and HISS"}, "the_hole's_capture_is": {"not inverted": "HSE06, DD-r²SCAN and HISS"}, "range_of_λ_among_the_hybrids_as_percent_of_its_mean": 55}, "atoms_in_HSE06": {"orbital_that_takes_the_carrier": "By Löwdin's projections at x = 0.5 and one k-point, which can make like atoms differ, it has 27% on O11 (mostly p), 9% on O15 (mostly p), 9% on O8 (mostly p), 8% on O12 (mostly p), 6% on Zn1 (mostly d) and 6% on O14 (mostly p), and 29% on the half of the atoms that is furthest from the defect.", "bonds_and_near_distances_that_change_most_Å_from_+1_to_0": ["Zn1–O14 2.183 → 2.372", "Ga2–O15 2.343 → 2.157", "O11–In3 2.233 → 2.156", "In2–O11 2.239 → 2.165", "In1–O11 2.234 → 2.165", "Ga1–O13 2.234 → 2.165", "O9–O8 3.672 → 3.609", "O5–O8 3.071 → 3.111", "O9–O7 4.841 → 4.803"], "shortest_distances_between_a_vacancy's_neighbours_Å": ["O–O 3.06 → 3.06 (2.86 in the perfect crystal)", "O–O 3.07 → 3.11 (2.86 in the perfect crystal)", "O–O 3.10 → 3.10 (2.86 in the perfect crystal)", "O–O 3.12 → 3.12 (2.86 in the perfect crystal)", "O–O 3.16 → 3.14 (2.95 in the perfect crystal)", "O–O 3.17 → 3.20 (2.95 in the perfect crystal)"], "columns": "atom | place at x = 0, in Å from the defect's middle | move to x = 1, in Å | moments at x = 0 and 1, in μB | Bader charges likewise", "nearest_atoms": ["Si1 | 0.85 -0.47 -1.37 | -0.01 0.00 0.00 | 0.00 0.00 | 3.29 3.29", "O1 | 0.94 -0.53 0.26 | 0.00 0.00 0.00 | 0.01 0.01 | -1.51 -1.51", "O2 | 2.21 0.32 -1.85 | -0.01 0.00 0.00 | 0.00 0.00 | -1.54 -1.54", "O3 | -0.54 0.36 -1.78 | 0.00 0.00 -0.01 | 0.00 0.00 | -1.51 -1.52", "O4 | 0.84 -2.08 -1.83 | 0.00 0.00 0.00 | 0.00 0.00 | -1.52 -1.52", "O5 | -2.62 -0.57 0.24 | -0.01 0.01 -0.01 | 0.88 0.88 | -0.73 -0.73", "O6 | 0.94 1.52 2.52 | 0.00 -0.01 0.00 | 0.87 0.87 | -0.73 -0.73", "O7 | -0.80 2.54 0.18 | 0.00 -0.01 -0.01 | 0.01 0.01 | -1.30 -1.31", "O8 | -2.71 1.51 2.49 | 0.04 -0.01 0.07 | -0.09 0.01 | -1.25 -1.31", "O9 | -0.88 -1.66 2.59 | -0.01 0.03 -0.01 | 0.01 0.01 | -1.30 -1.31", "O10 | 0.85 -0.45 -4.11 | 0.00 -0.01 -0.01 | 0.00 0.00 | -1.33 -1.33", "In1 | -2.42 3.27 1.36 | -0.03 -0.04 0.00 | 0.00 0.00 | 2.00 1.99", "In2 | -4.18 0.45 1.45 | 0.02 0.06 0.02 | 0.01 0.01 | 1.99 1.98", "O11 | -4.15 2.36 0.29 | 0.00 0.01 0.07 | -0.40 0.00 | -1.07 -1.31", "O12 | -2.45 3.31 -1.91 | 0.02 0.01 -0.03 | -0.06 0.00 | -1.30 -1.34", "O13 | -4.17 0.41 -1.97 | -0.01 0.00 -0.05 | -0.02 0.02 | -1.31 -1.33", "Zn1 | -4.15 2.35 -1.71 | 0.00 0.00 0.10 | -0.09 0.00 | 1.41 1.35", "In3 | -5.84 3.34 1.38 | 0.04 -0.02 -0.01 | 0.00 0.00 | 1.98 1.98", "Ga1 | -4.19 0.43 -4.21 | -0.01 0.01 0.02 | 0.00 0.00 | 1.98 1.99", "Ga2 | -5.84 3.29 -4.23 | 0.00 -0.01 0.07 | 0.00 0.00 | 1.98 1.99", "O14 | -4.24 2.31 -3.89 | 0.01 0.00 -0.09 | -0.05 0.00 | -1.31 -1.34"]}, "curves_in_HSE06": {"columns": "x | Q in u½Å | the cell's energy in eV above its own minimum, of Si_Ga–v_In(+1) | of Si_Ga–v_In(0). Brackets mark a point that the curve leaves out, as one charge's electrons are changing their state there or before it, and a dash one that wasn't obtained.", "points": ["-2.50 | -5.31 | 2.648 | (4.375)", "-1.92 | -4.08 | 1.432 | (3.155)", "-1.32 | -2.80 | 0.626 | (2.283)", "0.00 | 0.00 | 0.000 | 0.435", "0.25 | 0.53 | 0.018 | 0.247", "0.50 | 1.06 | 0.064 | 0.111", "0.75 | 1.59 | (0.122) | 0.028", "1.00 | 2.12 | (0.156) | 0.000", "1.56 | 3.31 | (0.298) | 0.148", "2.12 | 4.50 | (0.733) | 0.618", "2.65 | 5.63 | – | 1.426", "3.18 | 6.75 | – | 2.637"]}, "host_crystal": {"primitive_cell_Å": ["6.6346 0.0248 0.0275", "-1.6479 2.8543 0.0000", "1.6985 0.9806 8.6074"], "supercell_matrix": [[-2, -3, 1], [0, 3, -1], [-1, -3, -1]], "nearest_image_Å": 13.2, "means_over_directions_in_r²SCAN": {"optical_permittivity": 4.05, "static_permittivity": 11.9, "mean_longitudinal_optical_phonon_meV": 70}, "masses_of_one_band_and_valley_in_HSE06": {"electron": {"density_of_states": 0.25, "harmonic_mean": 0.25}, "hole": {"density_of_states": 2.1, "harmonic_mean": 1.7}}}, "notes_on_the_results": {"notes_with_values_in_HSE06_unless_they_name_another_method": ["This Si_Ga–v_In(+1) lies 1.29 eV above the lowest that was found at that charge, and so is metastable. The level between the two charges' lowest states is at 1.31 eV from the valence band's edge.", "The search for starts, in HSE06 or r²SCAN, met a state a little under its own lowest Si_Ga–v_In(+1), at this charge or another, in which the host had rearranged further or another defect had formed. That state wasn't taken as a start.", "Si_Ga–v_In(+1) has opposed moments, and may be a broken-symmetry stand-in for its true spin state.", "This Si_Ga–v_In(0) lies 0.03 eV above the lowest that was found at that charge. The level between the two charges' lowest states is at 1.31 eV from the valence band's edge.", "Si_Ga–v_In(0) is never the lowest charge (a negative U), by at least 0.15 eV: +1 and -1 are equal at 1.16 eV from the valence band's edge.", "The search for starts, in HSE06 or r²SCAN, met a state a little under its own lowest Si_Ga–v_In(0), at this charge or another, in which the host had rearranged further or another defect had formed. That state wasn't taken as a start.", "In HSE06 part of the carrier's orbital lies far from the defect's middle, so its values may depend on the cell's size.", "In r²SCAN a carrier spread over the cell on relaxing, so there are no values."]}, "run_times": ["HSE06 relaxation and search for lower electronic states in our DFT code, 4 runs (167 atoms): 32 to 100 s each on one H100.", "HSE06 in our DFT code: both charges' relaxations, the points of both curves, and the searches for lower electronic states (167 atoms): 341 s on one H100.", "HSE06 relaxation of the perfect supercell, and band edges in the primitive cell, in our DFT code (168 atoms): 20 s on one H200.", "HSE06 electron–phonon couplings with the band edges in our DFT code (167 atoms): 128 s on one H100.", "DD-r²SCAN in our DFT code: both charges' relaxations, the points of both curves, and the searches for lower electronic states (167 atoms): 494 s on one H100.", "DD-r²SCAN relaxation of the perfect supercell, and band edges in the primitive cell, in our DFT code (168 atoms): 27 s on one H200.", "HISS in our DFT code: both charges' relaxations, the points of both curves, and the searches for lower electronic states (167 atoms): 526 s on one H100.", "HISS relaxation of the perfect supercell, and band edges in the primitive cell, in our DFT code (168 atoms): 41 s on one H200.", "r²SCAN in our DFT code: both charges' relaxations, the points of both curves, and the searches for lower electronic states (167 atoms): 1,511 s on 32 vCPUs (Intel Xeon 6975P-C).", "r²SCAN relaxation of the perfect supercell, and band edges in the primitive cell, in our DFT code (168 atoms): 18 s on 32 vCPUs (AMD EPYC)."]}